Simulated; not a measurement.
{"property": "hyperfine couplings of a paramagnetic defect, as ESR and ENDOR would see them", "host": "α-Al₂O₃", "formula": "Al2O3", "defect": "C on a site of O next to Ge on a site of Al", "symbol": "C_O–Ge_Al", "charge": 0, "spin_S": "1/2", "method": "Every coupling is calculated by DFT, and not measured, in the plane-wave PAW program VASP 6.6.1 (a patched build), with the tensors as in Szász, Hornos, Marsman and Gali (Phys. Rev. B 88, 075202). Each is under its method's name: the screened hybrid HSE06; DD-PBE0, an unscreened hybrid with a share of 1/ε∞ = 0.322 of exact exchange (with ε∞ from r²SCAN in our DFT code); the meta-GGA r²SCAN; or the GGA PBEsol. With less exact exchange a trapped carrier tends to spread further. The cell has 190 sites, on r²SCAN's lattice from our DFT code, with the Γ point alone, a cutoff of 400 eV and the PAW files Al_GW, C, Ge_d_GW and O. The starting structure and the spin came from an earlier search over sites, shapes and spins, in r²SCAN and HSE06 in our DFT code. HSE06 relaxed it at that spin, aiming at forces under 0.05 eV/Å. Each method was then made self-consistent at that one structure and spin, from HSE06's orbitals. The contact term includes VASP's perturbative term for the core's polarisation at C and O, which VASP finds with a GGA's potential in every method. It leaves out the frozen core's polarisation at Al and Ge. The calculation is scalar-relativistic, with no spin–orbit coupling, and so has no g shift and no orbital term. It has no vibrations either. Nuclear spins, moments and abundances are from EasySpin's table, after Stone (IAEA INDC(NDS)-0658 and 0650).", "lab_check": "For nuclei other than transition-metal guests' own, the method passed its check against 73 measured couplings of 45 centres: HSE06's median error in a coupling's size was 7%, with 65 within 30%. DD-PBE0's was 7%, r²SCAN's 10% and PBEsol's 19%. HSE06's median error in 16 measured quadrupole couplings' sizes was 8%, and 58 of 71 centres had the point group of their source's model. Signs weren't checked, and many of the measured values were read from abstracts or from others' tables. Another 8 measured centres have no finished calculation.", "known_error": "In tests in HSE06 on a few centres, the largest coupling of the atom with the most spin changed by up to 7% in a cell twice as large (5 centres, in SiC, AlN, Si₃N₄ and HfO₂), by up to 3% with a higher cutoff and finer grids (9 centres), and by under 1% when relaxed further (10). In the first two of those tests, weaker couplings changed by up to 11% and 6%. All of those were at the Γ point. For five more centres in smaller cells of InGaZnO₄, In₂O₃ and ZnO, three of them at a mean-value point, the higher cutoff and finer grids changed none by over 4%. In narrower gaps the spin reaches further, and the errors are larger: for Se⁺ in Si, in PBEsol, 512 sites on a mesh changed the nearest Si's coupling by about 20%, and a weaker one by over a factor of two. Each PAW file was tested on a few small radicals or free ions, against all-electron X2C in PySCF in the same functional, with the coupling's operator by our own code. Each isotope below has VASP's error in a for the worst test with s-like spin, and for the worst with pure p or d spin, whose a comes from polarisation alone, where there was such a test. Those errors are percentages of the all-electron HSE06 value, and a positive one lies on the side away from zero. With p or d spin, much of r²SCAN's and PBEsol's difference from HSE06 in a is this error in the core's treatment, so b and the atoms' spins compare the functionals more fairly. The field gradients weren't tested in that way. Quadrupole couplings of B, Zn, Ga, Ge and In may be somewhat off. Searching 61 defects again, with three times the random moves, found a lower state at 7 of their 183 stable charges (4%).", "definitions": "Couplings are for H = S·A·I, with the state's whole spin S, and include the sign of the isotope's magnetic moment. The isotropic part a is the contact term. The axial part b is half of the dipolar principal value of largest size, so an axial tensor has a + 2b along its axis and a − b across it. At g = 2, 28.0 MHz splits a line by 1 mT. Vzz is the electric field gradient's principal value of largest size, and η is |Vxx − Vyy|/|Vzz|. In the methods other than HSE06, b and Vzz are from the principal values whose axes lie nearest to HSE06's. An atom's spin is the net spin, in electrons, of all the space that is nearer to it than to any other atom, so a vacancy's is shared among its neighbours. The parts by angular momentum are those within its PAW sphere, which misses much of a diffuse orbital and can take in some of a neighbour's. Places are in Å from the defect's middle. They and the axes are in the Cartesian frame of the primitive cell below. A small v is a vacancy.", "notes": ["The quadrupole coupling of Al may be somewhat too small, through its PAW file."], "structure_in_HSE06": {"in_words": "One Ge lies on a 6-fold site of Al, with 1 C at 1.83 Å and 5 O at 1.88 to 2.09 Å. One C lies on a 4-fold site of O, with 1 Ge at 1.83 Å and 3 Al at 1.91 to 2.03 Å. Those two atoms are 1.83 Å apart.", "atoms_as_element_x_y_z_spin": ["Ge -0.37 0.74 0.39 0.01", "C 0.37 -0.74 -0.39 0.74", "O 0.54 2.18 -0.40 0.00", "O -2.08 0.84 -0.40 0.02", "Al 2.05 -0.63 -1.30 0.01", "O -1.12 1.97 1.72 0.00", "Al -0.45 -2.04 0.90 0.02", "Al -0.34 -2.08 -1.73 0.04", "O 1.09 0.77 1.80 0.02", "O -1.16 -0.55 1.84 0.00"]}, "spin_on_all_atoms_by_element": {"HSE06": {"Al": 0.08, "C": 0.74, "Ge": 0.01, "O": 0.17}, "DD-PBE0": {"Al": 0.08, "C": 0.75, "Ge": 0.01, "O": 0.16}, "r²SCAN": {"Al": 0.07, "C": 0.74, "Ge": 0.01, "O": 0.18}, "PBEsol": {"Al": 0.08, "C": 0.7, "Ge": 0.01, "O": 0.2}}, "isotopes": {"¹³C": {"I": "1/2", "γ/2π_MHz/T": 10.708, "natural_abundance_percent": 1.07, "tests_on_radicals": {"with s-like spin": {"all_electron_a_in_HSE06_MHz": 288, "VASP's_error_percent": {"HSE06": 1, "r²SCAN": 9, "PBEsol": 5}}, "with pure p spin": {"all_electron_a_in_HSE06_MHz": 83.2, "VASP's_error_percent": {"HSE06": 5, "r²SCAN": 40, "PBEsol": 19}}, "VASP's_error_in_b_in_HSE06_percent": 3}}, "⁷³Ge": {"I": "9/2", "γ/2π_MHz/T": -1.49, "Q_barn": -0.19, "natural_abundance_percent": 7.73, "tests_on_radicals": {"with s-like spin": {"all_electron_a_in_HSE06_MHz": -209, "VASP's_error_percent": {"HSE06": -3, "r²SCAN": -4, "PBEsol": 0}}, "with pure p spin": {"all_electron_a_in_HSE06_MHz": -60.2, "VASP's_error_percent": {"HSE06": -12, "r²SCAN": -18, "PBEsol": 1}}, "VASP's_error_in_b_in_HSE06_percent": -1}}, "²⁷Al": {"I": "5/2", "γ/2π_MHz/T": 11.103, "Q_barn": 0.1466, "natural_abundance_percent": 100.0, "tests_on_radicals": {"with s-like spin": {"all_electron_a_in_HSE06_MHz": 640, "VASP's_error_percent": {"HSE06": -1, "r²SCAN": -5, "PBEsol": 0}}, "with pure p spin": {"all_electron_a_in_HSE06_MHz": -118, "VASP's_error_percent": {"HSE06": 4, "r²SCAN": 11, "PBEsol": -4}}, "VASP's_error_in_b_in_HSE06_percent": 0}}, "¹⁷O": {"I": "5/2", "γ/2π_MHz/T": -5.774, "Q_barn": -0.0256, "natural_abundance_percent": 0.038, "tests_on_radicals": {"with s-like spin": {"all_electron_a_in_HSE06_MHz": -275, "VASP's_error_percent": {"HSE06": 3, "r²SCAN": 15, "PBEsol": 6}}, "with pure p spin": {"all_electron_a_in_HSE06_MHz": -58.8, "VASP's_error_percent": {"HSE06": 5, "r²SCAN": 69, "PBEsol": 19}}, "VASP's_error_in_b_in_HSE06_percent": 2}}}, "about_the_shells": "No symmetry was imposed on the runs. The approximate point group has those of the crystal's operations that keep the nearby atoms within 0.07 Å (0.2 Å in a flexible network, if its bonds match), and the main spins and their couplings within 15%, in HSE06 or on a mesh if one was run. Spins and tensors are averaged over it, since the supercell and its k-point often have less symmetry than the defect. Where they split like nuclei by more than that, the group found is too low. A shell is the nuclei of one element that lie about as far from the defect's middle and whose principal values match within about 5% of the largest, by symmetry or by chance. Its values are their mean, and its place, neighbours and axis are those of one of them. Only the defect's own atoms, those with the most spin and the most strongly coupled are given, and none that lies nearly as close to the defect's image in the next cell. The values are for one frozen structure, whose spin can be gathered on fewer atoms than ESR finds. A real centre that hops or tunnels between like distortions shows their average, and one on another of the host's sites may differ.", "approximate_point_group": "C1", "shells": [{"nucleus": "¹³C", "count": 1, "role": "the defect's own and the one with the most spin in HSE06", "place_Å": "0.37 -0.74 -0.39", "neighbours": "1 Ge at 1.83 Å and 3 Al at 1.91 to 2.03 Å", "spin_on_each_atom": {"HSE06": 0.741, "DD-PBE0": 0.749, "r²SCAN": 0.744, "PBEsol": 0.703}, "spin_in_its_sphere_in_HSE06": {"s": 0.019, "p": 0.374}, "isotropic_a_MHz": {"HSE06": 45.1, "DD-PBE0": 46.7, "r²SCAN": 99.7, "PBEsol": 42.6}, "core's_part_of_a_in_HSE06_MHz": -75.1, "axial_b_MHz": {"HSE06": 67.0, "DD-PBE0": 67.2, "r²SCAN": 68.4, "PBEsol": 63.1}, "principal_values_in_HSE06_MHz": [179, -22.2, -21.5], "axis_of_b_in_HSE06": "0.58 -0.18 0.79"}, {"nucleus": "⁷³Ge", "count": 1, "role": "the defect's own", "place_Å": "-0.37 0.74 0.39", "from_the_nearest_atom_with_the_most_spin_Å": 1.83, "neighbours": "1 C at 1.83 Å and 5 O at 1.88 to 2.09 Å", "spin_on_each_atom": {"HSE06": 0.011, "DD-PBE0": 0.011, "r²SCAN": 0.009, "PBEsol": 0.012}, "spin_in_its_sphere_in_HSE06": {"s": -0.008, "p": -0.001, "d": 0.009}, "isotropic_a_MHz": {"HSE06": 27.2, "DD-PBE0": 28.2, "r²SCAN": 25.6, "PBEsol": 27.1}, "axial_b_MHz": {"HSE06": -1.1, "DD-PBE0": -1.13, "r²SCAN": -1.08, "PBEsol": -0.98}, "principal_values_in_HSE06_MHz": [28.5, 28.1, 25.0], "axis_of_b_in_HSE06": "0.25 0.20 0.95", "quadrupole_coupling_eQVzz/h_MHz": {"HSE06": 81.9, "DD-PBE0": 84.0, "r²SCAN": 78.9, "PBEsol": 74.2}, "η_in_HSE06": 0.22}, {"nucleus": "²⁷Al", "count": 1, "place_Å": "-0.34 -2.08 -1.73", "from_the_nearest_atom_with_the_most_spin_Å": 2.03, "neighbours": "5 O at 1.86 to 2.05 Å and 1 C at 2.03 Å", "spin_on_each_atom": {"HSE06": 0.041, "DD-PBE0": 0.041, "r²SCAN": 0.038, "PBEsol": 0.04}, "spin_in_its_sphere_in_HSE06": {"s": 0.008, "p": 0.015, "d": 0.008}, "isotropic_a_MHz": {"HSE06": 70.1, "DD-PBE0": 70.5, "r²SCAN": 65.8, "PBEsol": 71.1}, "axial_b_MHz": {"HSE06": 8.03, "DD-PBE0": 8.11, "r²SCAN": 7.72, "PBEsol": 7.61}, "principal_values_in_HSE06_MHz": [86.1, 62.1, 62.0], "axis_of_b_in_HSE06": "0.26 0.77 0.58", "quadrupole_coupling_eQVzz/h_MHz": {"HSE06": -6.48, "DD-PBE0": -6.53, "r²SCAN": -6.31, "PBEsol": -6.4}, "η_in_HSE06": 0.27}, {"nucleus": "¹⁷O", "count": 2, "place_Å": "-1.30 -0.67 -2.56", "from_the_nearest_atom_with_the_most_spin_Å": 2.74, "neighbours": "4 Al at 1.86 to 1.99 Å", "spin_on_each_atom": {"HSE06": 0.04, "DD-PBE0": 0.039, "r²SCAN": 0.042, "PBEsol": 0.046}, "spin_in_its_sphere_in_HSE06": {"s": 0.003, "p": 0.028}, "isotropic_a_MHz": {"HSE06": -26.4, "DD-PBE0": -27.1, "r²SCAN": -28.4, "PBEsol": -23.7}, "core's_part_of_a_in_HSE06_MHz": 4.44, "axial_b_MHz": {"HSE06": -6.05, "DD-PBE0": -5.93, "r²SCAN": -6.49, "PBEsol": -6.76}, "principal_values_in_HSE06_MHz": [-38.5, -20.3, -20.3], "axis_of_b_in_HSE06": "0.63 0.03 0.78", "quadrupole_coupling_eQVzz/h_MHz": {"HSE06": 2.33, "DD-PBE0": 2.33, "r²SCAN": 2.22, "PBEsol": 2.18}, "η_in_HSE06": 0.48}, {"nucleus": "²⁷Al", "count": 1, "place_Å": "-0.45 -2.04 0.90", "from_the_nearest_atom_with_the_most_spin_Å": 2.0, "neighbours": "5 O at 1.85 to 2.03 Å and 1 C at 2.00 Å", "spin_on_each_atom": {"HSE06": 0.022, "DD-PBE0": 0.022, "r²SCAN": 0.019, "PBEsol": 0.021}, "spin_in_its_sphere_in_HSE06": {"s": 0.003, "p": 0.006, "d": 0.005}, "isotropic_a_MHz": {"HSE06": 27.1, "DD-PBE0": 27.3, "r²SCAN": 23.0, "PBEsol": 26.9}, "axial_b_MHz": {"HSE06": 4.81, "DD-PBE0": 4.88, "r²SCAN": 4.52, "PBEsol": 4.45}, "principal_values_in_HSE06_MHz": [36.7, 22.5, 22.2], "axis_of_b_in_HSE06": "0.58 0.66 -0.48", "quadrupole_coupling_eQVzz/h_MHz": {"HSE06": -10.7, "DD-PBE0": -10.8, "r²SCAN": -10.5, "PBEsol": -10.5}, "η_in_HSE06": 0.21}, {"nucleus": "²⁷Al", "count": 1, "place_Å": "2.05 -0.63 -1.30", "from_the_nearest_atom_with_the_most_spin_Å": 1.91, "neighbours": "5 O at 1.88 to 2.03 Å and 1 C at 1.91 Å", "spin_on_each_atom": {"HSE06": 0.01, "DD-PBE0": 0.009, "r²SCAN": 0.007, "PBEsol": 0.011}, "spin_in_its_sphere_in_HSE06": {"s": -0.003, "p": -0.001, "d": 0.004}, "isotropic_a_MHz": {"HSE06": -23.8, "DD-PBE0": -24.6, "r²SCAN": -28.0, "PBEsol": -20.7}, "axial_b_MHz": {"HSE06": 2.22, "DD-PBE0": 2.26, "r²SCAN": 2.01, "PBEsol": 2.02}, "principal_values_in_HSE06_MHz": [-26.2, -25.8, -19.3], "axis_of_b_in_HSE06": "-0.41 -0.13 0.90", "quadrupole_coupling_eQVzz/h_MHz": {"HSE06": -13.4, "DD-PBE0": -13.5, "r²SCAN": -13.1, "PBEsol": -12.9}, "η_in_HSE06": 0.2}, {"nucleus": "¹⁷O", "count": 1, "place_Å": "-2.08 0.84 -0.40", "from_the_nearest_atom_with_the_most_spin_Å": 2.92, "neighbours": "1 Ge at 1.89 Å and 3 Al at 1.89 to 1.97 Å", "spin_on_each_atom": {"HSE06": 0.016, "DD-PBE0": 0.016, "r²SCAN": 0.017, "PBEsol": 0.018}, "spin_in_its_sphere_in_HSE06": {"s": 0.001, "p": 0.013}, "isotropic_a_MHz": {"HSE06": -9.21, "DD-PBE0": -9.46, "r²SCAN": -9.76, "PBEsol": -8.05}, "core's_part_of_a_in_HSE06_MHz": 2.08, "axial_b_MHz": {"HSE06": -2.92, "DD-PBE0": -2.88, "r²SCAN": -3.09, "PBEsol": -3.04}, "principal_values_in_HSE06_MHz": [-15.0, -6.33, -6.25], "axis_of_b_in_HSE06": "0.93 -0.36 -0.02", "quadrupole_coupling_eQVzz/h_MHz": {"HSE06": -3.55, "DD-PBE0": -3.56, "r²SCAN": -3.46, "PBEsol": -3.39}, "η_in_HSE06": 0.79}, {"nucleus": "¹⁷O", "count": 1, "place_Å": "1.09 0.77 1.80", "from_the_nearest_atom_with_the_most_spin_Å": 2.76, "neighbours": "3 Al at 1.87 to 1.99 Å and 1 Ge at 2.03 Å", "spin_on_each_atom": {"HSE06": 0.02, "DD-PBE0": 0.019, "r²SCAN": 0.021, "PBEsol": 0.024}, "spin_in_its_sphere_in_HSE06": {"s": 0.001, "p": 0.014}, "isotropic_a_MHz": {"HSE06": -7.15, "DD-PBE0": -7.4, "r²SCAN": -8.03, "PBEsol": -6.05}, "core's_part_of_a_in_HSE06_MHz": 2.43, "axial_b_MHz": {"HSE06": -3.49, "DD-PBE0": -3.39, "r²SCAN": -3.85, "PBEsol": -4.01}, "principal_values_in_HSE06_MHz": [-14.1, -3.79, -3.53], "axis_of_b_in_HSE06": "0.17 0.65 0.74", "quadrupole_coupling_eQVzz/h_MHz": {"HSE06": 2.96, "DD-PBE0": 2.99, "r²SCAN": 2.85, "PBEsol": 2.74}, "η_in_HSE06": 0.37}], "agreement_between_methods": {"about": "Each is against HSE06. The overlap is 1 − Σ|s − s′|/Σ(|s| + |s′|) over all atoms, and is 1 where their spins are the same. The counts and the mean are over the shells above that have a principal value of 5 MHz or more in HSE06, and the mean is of the changes' sizes, in the principal value whose axis lies nearest to that of HSE06's largest.", "DD-PBE0": {"overlap_of_the_atoms'_spins": 0.99, "shells_with_the_same_sign_of_a": "8 of 8", "same_strongest_shell": true, "mean_change_in_the_largest_principal_value_percent": 2}, "r²SCAN": {"overlap_of_the_atoms'_spins": 0.99, "shells_with_the_same_sign_of_a": "8 of 8", "same_strongest_shell": true, "mean_change_in_the_largest_principal_value_percent": 12}, "PBEsol": {"overlap_of_the_atoms'_spins": 0.96, "shells_with_the_same_sign_of_a": "8 of 8", "same_strongest_shell": true, "mean_change_in_the_largest_principal_value_percent": 4}}, "host_crystal": {"space_group": "R-3c", "primitive_cell_Å": ["-4.7596 0.0000 0.0000", "2.3798 -4.1219 0.0000", "-2.3798 1.3740 4.3321"], "supercell_matrix": [[-2, -3, -1], [0, 2, -1], [3, 0, -1]], "nearest_image_Å": 12.7}, "run_times": ["a rough start in PBEsol or PBEsol+U, an HSE06 relaxation, and the couplings in HSE06 and then in the three other methods, in VASP (190 atoms): 4,770 s on 16 vCPUs (AMD EPYC)."]}